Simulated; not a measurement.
{"formula": "YF3", "space_group": "P-3c1", "property": "orbital make-up of the electronic states", "method": {"name": "r²SCAN, with Löwdin's projections of the states", "program": "our DFT code", "known_error": "In our tests on 61 crystals, our DFT code and VASP agreed within 0.05 eV on a centre and 1 point on a share nine times in ten, but another choice of orbitals often changes a share by 10 to 60% of itself, and typically moves a centre by 0.1 eV, or by 0.3 for an early metal's d and 0.7 for a metal's p."}, "notes": ["Our DFT code projects the states on free atoms' orbitals, made orthogonal by Löwdin's method, and our own script averages over energy, so counts and shares are approximate.", "A shell's centre is the mean energy of the middle 80% of its filled states, over all its element's atoms, and its marks are the means around their 10% and 90% points. Its count includes its share of the bonds, so a formally empty shell has one too.", "What a shell has below the lowest energy that is counted, as in the 2s bands of N, O and F, is left out, so its count can be short.", "Energies are from the valence-band top, and states are counted down to −12 eV. A shell may have gaps between its marks, so its centre is a mean and needn't be a level. Weight in a distant band can pull a mark far out, and the centre too.", "The shares of the highest filled and the lowest empty state are means over any states that are degenerate with them. Those within 0.3 eV can differ, since a flatter band nearby can outweigh that state.", "The rest of the states lies in shells that aren't named, such as most elements' outer s, or in no orbital, as between the atoms. Most metals' empty p shells aren't projected on, so their neighbours' counts and shares take in part of that weight.", "The d shell of Y is wide enough to take in part of the neighbours' states, so its weight in the filled states can be too high.", "The remaining notes are on the crystal's structure and ground state.", "A real form can lie above another if it is made at high pressure or temperature. DFT can also misrank two forms, as r²SCAN puts rutile above anatase, and hcp Co above bcc.", "The gap of a halide in r²SCAN is typically 25 to 35% too narrow, by our tests."], "structure": {"cell": {"a": 6.765, "c": 6.95}, "sites": [["Y", "6f", 0.3458, 0, 0.25], ["F", "2a", 0, 0, 0.25], ["F", "4d", "1/3", "2/3", 0.1822], ["F", "12g", 0.0675, 0.3742, 0.9211]], "relaxed_in": "r²SCAN", "starting_structure": "a calculated one from the Materials Project"}, "values": {"filled_shells": {"Y 4d": {"electrons_per_atom": 0.9, "centre_eV": -2.62, "lower_mark_eV": -3.6, "upper_mark_eV": -1.1}, "F 2p": {"electrons_per_atom": 5.6, "centre_eV": -1.72, "lower_mark_eV": -3.3, "upper_mark_eV": -0.4}}, "shares_within_0.3_eV_of_the_valence_band_top_percent": {"F 2p": 99, "Y 4d": 1, "the rest": 1}, "shares_within_0.3_eV_of_the_conduction_band_bottom_percent": {"Y 4d": 88, "F 2p": 4, "the rest": 8}, "shares_of_the_highest_filled_state_percent": {"F 2p": 100}, "shares_of_the_lowest_empty_state_percent": {"Y 4d": 93, "F 2p": 3, "the rest": 5}}, "ground_state": {"method": "r²SCAN", "program": "our DFT code", "energy_above_hull_meV_per_atom": 27, "magnetic_order": "none"}, "notes_on_the_results": {"notes": ["The remaining notes are on the crystal's structure and ground state.", "The crystal lies 27 meV per atom above another structure of this formula, a measured one (COD 4124705) in space group Pnma."]}, "run_times": {"this_property": ["Our DFT code, r²SCAN single point with density of states (24 atoms, 100 k-points, 800-point k-mesh for the density of states): 19 s on 16 vCPUs (AMD EPYC)."]}}